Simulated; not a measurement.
{"formula": "Ga3AlO6", "space_group": "R-3", "property": "core-level binding energy in X-ray photoemission", "of": {"line": "O 1s"}, "method": {"name": "HSE06 without the valence electrons' spin–orbit coupling, with a core electron taken out of one atom in a supercell of 80 atoms, and the valence electrons relaxed (ΔSCF)", "program": "dft", "known_error": "In our tests without moments, this calculation in HSE06 missed 25 measured lines of B to Ti by 0.45 eV on average, mostly on the low side."}, "notes": ["The hole leaves the supercell charged. The DFT code adds 0.61 eV for its periodic images, with the electrons' permittivity of 3.7 to 3.8 that it gives in r²SCAN.", "Counted from the valence band's top, an energy tells as much of that top as of the atom's charge, and a spectrum that is counted from the Fermi level would lie higher.", "The sites of O are numbered as the structure lists them, and a value without a site is the mean over its atoms.", "The energies are the calculation's own, with no measured line to set their scale. In the supercell, the DFT code's search for a lower state of the electrons was off. Satellites, vibrations and surfaces are left out.", "The remaining notes are on the crystal's structure and ground state.", "The gap in r²SCAN is typically 20 to 30% too narrow, by our tests."], "values": {"binding_energy_from_the_valence_band_top_eV": 526.89, "binding_energy_from_the_valence_band_top_by_site_eV": {"O1": 526.98, "O2": 526.79}, "counted_from": "the valence band's top"}, "structure": {"cell": {"a": 4.929, "c": 26.675}, "sites": [["Ga", "6c", 0, 0, 0.0737], ["Ga", "6c", 0, 0, 0.1784], ["Ga", "6c", 0, 0, 0.3213], ["Al", "6c", 0, 0, 0.4258], ["O", "18f", 0.001, 0.2994, 0.3759], ["O", "18f", 0.0109, 0.6955, 0.1246]], "relaxed_in": "r²SCAN", "starting_structure": "an ordered model of a disordered alloy, made by putting other elements into a structure from the Materials Project or the Crystallography Open Database and relaxing it with the learned potential PET-OMat"}, "ground_state": {"method": "r²SCAN", "program": "dft", "energy_above_hull_meV_per_atom": 21, "magnetic_order": "none"}, "notes_on_the_results": {"notes": ["The same calculation in plain r²SCAN gives a mean of 528.35 eV. Part of that difference is the core's own, and alike in all of the element's crystals."]}, "run_times": {"this_property": ["HSE06 single point (20 atoms, 36 k-points): 16 s on 16 vCPUs (AMD EPYC).", "r²SCAN DFPT permittivity and Born charges with their ground state (20 atoms, 50 k-points, further k-points of its own for the field's response): 14 s on 16 vCPUs (AMD EPYC).", "pydefect, image-charge correction: 1 s on 4 vCPUs (Intel Xeon).", "HSE06 ΔSCF core-level binding energy from a ground state and a spin-polarised core-hole run, 2 runs (80 atoms, 9 k-points): 42 to 47 min each on 16 vCPUs (AMD EPYC).", "r²SCAN single point (20 atoms, 36 k-points): 7 s on 4 vCPUs (AMD EPYC).", "r²SCAN ΔSCF core-level binding energy from a ground state and a spin-polarised core-hole run, 2 runs (80 atoms, 9 k-points): 86 to 98 s each on 16 vCPUs (AMD EPYC).", "Together these used 25 vCPU-hours."]}}